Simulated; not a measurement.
{"formula": "FeSb3(PO4)4", "space_group": "Pm", "property": "refractive index and optical absorption", "method": {"name": "r²SCAN+U by independent particles, moved to HSE06's gap, without excitons, local fields, phonons or spin–orbit coupling", "program": "dft", "known_error": "We have no test on magnets, and in our tests on 54 other crystals with direct gaps over 1.2 eV, it missed the refractive index measured below the gap by 3% on average."}, "notes": ["In a magnet one shift for all transitions is crude, and those within an ion's own shell, which colour many such crystals, are missing. If p, d or f levels of Sb form a band edge, spin–orbit coupling mixes them, which can brighten a weak or forbidden transition, though not one that parity forbids, and can shrink the spread between polarisations.", "The onsets share the error of HSE06's gap. In our tests on 44 magnetic insulators of 3d metals, HSE06 missed the measured gap, mostly an edge of absorption, by 0.7 eV on average, and was usually too wide.", "The remaining notes are on the crystal's structure and ground state.", "In our tests on oxides, the gap in r²SCAN with a U missed measured ones by 0.5 eV on average, and was about as often too wide as too narrow.", "r²SCAN+U can choose the wrong magnetic order, or give one to a crystal that really has none."], "caution": "Some of these results are doubtful; see the notes after them.", "values": {"refractive_index_at_long_wavelengths": 1.92, "electronic_permittivity": 3.68, "refractive_index_at_589_nm": 2.0, "refractive_index_at_589_nm_by_polarisation": {"at 31° from a": 1.92, "along b": 2.03, "at 38° from c": 2.04}, "birefringence_at_long_wavelengths": 0.13, "birefringence_at_589_nm": 0.122, "abbe_number": null, "onset_of_direct_absorption_at_1_per_μm_eV": 2.21, "onset_above_band_gap_eV": 0.31, "onset_of_direct_absorption_at_10_per_μm_eV": 3.69, "direct_absorption_at_589_nm_per_μm": 0.74, "efficiency_of_an_ideal_solar_cell_0.5_μm_thick_by_direct_absorption_percent": 14.4}, "structure": {"cell": {"a": 4.979, "b": 6.547, "c": 9.931, "beta": 96.97}, "sites": [["Fe", "1a", 0.0132, 0, -0.0032], ["Sb", "1a", 0.0824, 0, 0.4424], ["Sb", "1b", 0.5879, 0.5, 0.1082], ["Sb", "1b", 0.6787, 0.5, 0.5931], ["P", "1a", 0.6054, 0, 0.1762], ["P", "1a", 0.6871, 0, 0.6853], ["P", "1b", 0.0245, 0.5, 0.8977], ["P", "1b", 0.0808, 0.5, 0.3726], ["O", "1a", 0.2979, 0, 0.1532], ["O", "1a", 0.6961, 0, 0.3295], ["O", "1a", 0.7706, 0, 0.8386], ["O", "1a", 0.9589, 0, 0.6219], ["O", "1b", 0.0159, 0.5, 0.742], ["O", "1b", 0.3848, 0.5, 0.3816], ["O", "1b", 0.7226, 0.5, 0.9277], ["O", "1b", 0.9664, 0.5, 0.2231], ["O", "2c", 0.163, 0.3041, 0.9584], ["O", "2c", 0.5227, 0.1895, 0.6388], ["O", "2c", 0.7339, 0.1785, 0.1039], ["O", "2c", 0.9657, 0.3198, 0.452]], "relaxed_in": "r²SCAN+U (U = 2.5 eV on Fe)", "starting_structure": "a calculated one from the Alexandria database"}, "ground_state": {"method": "r²SCAN+U", "program": "dft", "energy_above_hull_meV_per_atom": 73, "magnetic_order": "antiferromagnetic"}, "notes_on_the_results": {"notes": ["Every transition is moved up by 0.85 eV, which makes the least direct gap 1.90 eV, as in HSE06. That is also its band gap.", "The transition across r²SCAN+U's least direct gap is forbidden or nearly so: its Kane energy 2|p|²/m is under 0.01 eV. No transition at that point up to 3.0 eV higher has a mean Kane energy of 1 eV.", "Direct absorption that is under 1 per μm, but can still matter in a thick piece, begins at the least direct gap of 1.90 eV.", "Some polarisation reaches 1 per μm at 1.97 eV, and each has done so by 2.23 eV. But they don't all reach it at once until 3.14 eV.", "Up to 9 eV, the mean ε₂, smoothed, has peaks of 1.8 at 4.5 eV, 3.3 at 6.2 eV, 3.1 at 7.4 eV and 3.0 at 8.2 eV.", "Light of 589 nm lies above the direct gap, so the index there is the real part of a complex one, which we haven't tested and which can change fast with the wavelength. The mean index rises by 0.0237 from 656 to 486 nm, for an Abbe number of 42.1, which doesn't count, since the crystal absorbs at or near those wavelengths.", "Sunlight (AM1.5G) offers 17.0 mA/cm² above the band gap of 1.90 eV, of which a film 500 nm thick on a mirror, with no reflection at its front, absorbs 9.9. With only the radiative loss of a perfect absorber with that gap, a film's efficiency would be 14.4%."]}, "run_times": {"this_property": ["HSE06 single point with band energies (48 atoms, 18 k-points, bands at 4 k-points, spin-polarised): 2.7 min on 32 vCPUs (AMD EPYC).", "r²SCAN+U single point with independent-particle optics, 2 runs (48 atoms, 60 k-points, spin-polarised): 2.3 min (1 k-point for the optics, 71 empty bands) and 84 min (149 empty bands) on 16 vCPUs (AMD EPYC).", "Together these used 24 vCPU-hours."]}}